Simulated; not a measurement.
{"formula": "Na2Pt3Ga", "space_group": "R-3m", "property": "electric field gradients and quadrupole couplings", "method": {"name": "r²SCAN", "program": "dft", "known_error": "These runs use's own PAW data, which differ from the ground state's."}, "notes": ["The gradients are for atoms at rest. Vzz is the tensor's principal value of largest size. A coupling is the size of eQVzz/h, for the isotope's tabulated quadrupole moment Q (Stone, IAEA, INDC(NDS)-0833, 2021).", "Spin–orbit coupling is left out, which can move the gradients at and beside Pt. In our tests it moved some heavy elements' by next to nothing, and Bi's in Bi₂Se₃ by over half.", "We haven't compared a gradient at Pt with measurement, so the known error doesn't cover it."], "caution": "Some of these results are doubtful; see the notes after them.", "structure": {"cell": {"a": 5.449, "c": 12.147}, "sites": [["Na", "6c", 0, 0, 0.3793], ["Pt", "9d", 0.5, 0, 0.5], ["Ga", "3a", 0, 0, 0]], "relaxed_in": "r²SCAN", "starting_structure": "a calculated one from the Open Quantum Materials Database"}, "values": {"sites": {"Na": {"Vzz_1e21_V_per_m2": -0.17, "asymmetry": 0.0, "isotope": "23Na", "quadrupole_coupling_size_MHz": 0.432, "highest_NQR_line_MHz": 0.216}, "Pt": {"Vzz_1e21_V_per_m2": -26.3, "asymmetry": 0.28, "Vzz_axis": "at 42° to its shortest bond (to Ga)"}, "Ga": {"Vzz_1e21_V_per_m2": -10.5, "asymmetry": 0.0, "isotope": "69Ga", "quadrupole_coupling_size_MHz": 43.6, "highest_NQR_line_MHz": 21.8}}}, "ground_state": {"method": "r²SCAN", "program": "dft", "energy_above_hull_meV_per_atom": 0, "magnetic_order": "none"}, "notes_on_the_results": {"notes": ["By Löwdin's projections in the DFT code, Pt's d orbitals hold 9.16 electrons, and dxy + dx²−y² − (dxz + dyz)/2 − dz² is +0.24, with z along the axis of Vzz. These counts move charge from anions to cations, so they compare only between sites with like neighbours, and to about 0.03 electron. A positive imbalance makes Vzz more positive, but uneven p orbitals, which aren't counted, often outweigh it.", "The gradient at Pt is what is left of large parts that cancel.", "At Na and Ga, a coarser mesh of k-points may change the gradient by up to a quarter, or by 0.04 × 10²¹ V/m² where it is small."]}, "run_times": {"this_property": ["r²SCAN single point with electric field gradients (6 atoms, 16×16×16 k-mesh): 62 s on 4 vCPUs (Intel Xeon).", "r²SCAN single point with electric field gradients on a coarser k-mesh as a check (6 atoms, 13×13×13 k-mesh): 18 s on 4 vCPUs (Intel Xeon).", "r²SCAN single point (6 atoms, 1,024 k-points): 23 s on 4 vCPUs (Intel Xeon).", "Together these used 6.9 vCPU-minutes."]}}